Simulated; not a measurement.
{"formula": "MgCd3S4", "space_group": "P-43m", "property": "self-trapping of a carrier as a small polaron", "of": {"carrier": "electron"}, "method": {"name": "r²SCAN+rVV10 supercell at one k-point, searched from several distortions in PBEsol, with the carrier's self-interaction avoided by taking its energy from an orbital of the distorted, neutral cell and its forces from a run with a twentieth of it", "program": "VASP 6.6.1, with our DFT code for the permittivities", "known_error": "In 34 cases in oxides and halides, of which only three were free holes, it agreed with measurement on whether a carrier traps itself."}, "notes": ["A starting distortion around a single atom was calculated for Cd, and for no other element.", "The remaining notes are on the crystal's structure and ground state.", "The gap in r²SCAN+rVV10 is typically 20 to 30% too narrow, by our tests."], "structure": {"cell": {"a": 5.798}, "sites": [["Mg", "1a", 0, 0, 0], ["Cd", "3c", 0, 0.5, 0.5], ["S", "4e", 0.2435, 0.2435, 0.2435]], "relaxed_in": "r²SCAN+rVV10", "starting_structure": "a calculated one from the Alexandria database"}, "values": {"trapping_energy_eV": 0.0}, "ground_state": {"method": "r²SCAN+rVV10", "program": "our DFT code", "energy_above_hull_meV_per_atom": 17, "magnetic_order": "none"}, "notes_on_the_results": {"notes": ["The supercell has 48 atoms, and its images lie 10.0 Å apart. In that cell, at one mean-value k-point, away from Γ, VASP relaxed two starting distortions with PBEsol, in which none bound the electron, and then the likeliest of them with r²SCAN+rVV10. In r²SCAN+rVV10, at that k-point, the undistorted cell's lowest empty orbital is 62% on S and 36% on Cd, counting only what lies within spheres about the atoms, which would miss much of it if it is s-like.", "No self-trapped electron was found. From the likeliest starting structure it spread too far to count as localised in both functionals, even when the forces that it exerts on the atoms were artificially increased. So the trapping energy is given as 0. A large polaron, wider than the cell, isn't ruled out."]}, "run_times": {"this_property": ["Our DFT code, r²SCAN single point, 2 runs (8 atoms): 6 s (54 k-points) and 8 s (256 k-points) on 4 vCPUs (AMD EPYC).", "Our DFT code, r²SCAN single point with band energies, 2 runs (8 atoms, 54 k-points): 7 s (bands at 2 k-points) and 9 s (bands at 19 k-points) on 4 vCPUs (AMD EPYC).", "Our DFT code, r²SCAN DFPT Γ-point phonons, permittivity and Born charges with their ground state (8 atoms, 5×5×5 k-mesh, further k-points of its own for the field's response): 25 s on 16 vCPUs (AMD EPYC).", "pydefect, finite-size charge corrections: 2 s on 4 vCPUs (AMD EPYC)."]}}